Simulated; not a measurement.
{"formula": "NaCo5S8", "space_group": "C2/m", "property": "electric field gradients and quadrupole couplings", "method": {"name": "r²SCAN", "program": "dft", "known_error": "In our tests on 74 crystals, 83 quadrupole couplings of various elements lay typically 10% from the measured ones, and within 25% four times in five, though small ones can be far off."}, "notes": ["The gradients are for atoms at rest. Vzz is the tensor's principal value of largest size. A coupling is the size of eQVzz/h, for the isotope's tabulated quadrupole moment Q (Stone, IAEA, INDC(NDS)-0833, 2021). A site's number counts its element's sites in the structure's order."], "caution": "Some of these results are doubtful; see the notes after them.", "structure": {"cell": {"a": 17.304, "b": 3.316, "c": 8.099, "beta": 108.1}, "sites": [["Na", "2a", 0, 0, 0], ["Co", "2d", 0, 0.5, 0.5], ["Co", "4i", 0.157, 0, 0.4639], ["Co", "4i", 0.2028, 0, 0.8244], ["S", "4i", 0.0793, 0, 0.6296], ["S", "4i", 0.2618, 0, 0.3487], ["S", "4i", 0.3253, 0, 0.0199], ["S", "4i", 0.4212, 0, 0.6828]], "relaxed_in": "r²SCAN", "starting_structure": "a calculated one from the Alexandria database"}, "values": {"sites": {"Na": {"Vzz_1e21_V_per_m2": -0.73, "asymmetry": 0.57, "Vzz_axis": "at 34° to its shortest bond (to S)", "isotope": "23Na", "quadrupole_coupling_size_MHz": 1.84, "highest_NQR_line_MHz": 0.969}, "Co1": {"Vzz_1e21_V_per_m2": 2.97, "asymmetry": 0.35, "isotope": "59Co", "quadrupole_coupling_size_MHz": 30.2, "highest_NQR_line_MHz": 6.39}, "Co2": {"Vzz_1e21_V_per_m2": -2.73, "asymmetry": 0.72, "isotope": "59Co", "quadrupole_coupling_size_MHz": 27.7, "highest_NQR_line_MHz": 5.61}, "Co3": {"Vzz_1e21_V_per_m2": -3.07, "asymmetry": 0.54, "isotope": "59Co", "quadrupole_coupling_size_MHz": 31.2, "highest_NQR_line_MHz": 6.47}, "S1": {"Vzz_1e21_V_per_m2": 1.68, "asymmetry": 0.83, "isotope": "33S", "quadrupole_coupling_size_MHz": 2.82, "highest_NQR_line_MHz": 1.57}, "S2": {"Vzz_1e21_V_per_m2": -2.5, "asymmetry": 0.18, "isotope": "33S", "quadrupole_coupling_size_MHz": 4.2, "highest_NQR_line_MHz": 2.11}, "S3": {"Vzz_1e21_V_per_m2": -4.49, "asymmetry": 0.75, "isotope": "33S", "quadrupole_coupling_size_MHz": 7.54, "highest_NQR_line_MHz": 4.11}, "S4": {"Vzz_1e21_V_per_m2": 3.26, "asymmetry": 0.81, "isotope": "33S", "quadrupole_coupling_size_MHz": 5.46, "highest_NQR_line_MHz": 3.01}}}, "ground_state": {"method": "r²SCAN", "program": "dft", "energy_above_hull_meV_per_atom": 40, "magnetic_order": "none"}, "notes_on_the_results": {"notes": ["Where the asymmetry is near 1, Vzz's sign and axis say little.", "The remaining notes are on the crystal's structure and ground state.", "At its size, the gap in r²SCAN is typically 20 to 40% too narrow, by our tests, and can be under half the real one."]}, "run_times": {"this_property": ["r²SCAN single point with electric field gradients (14 atoms, 192 k-points): 11 s on 16 vCPUs (Intel Xeon)."]}}